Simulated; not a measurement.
{"formula": "Mn2ZrGe4O12", "space_group": "P4/nbm", "property": "lattice thermal conductivity", "of": {"temperature_K": 600}, "method": {"name": "the phonons' Boltzmann equation with three-phonon, four-phonon and isotope scattering but none by spins, and wave-like tunnelling between branches, on forces from r²SCAN+U", "program": "The DFT code, phono3py 4.13 and FourPhonon 1.3, with our own scripts for the force constants", "known_error": "In our test of r²SCAN near 300 K on 7 crystals with such strongly damped phonons, it was typically a factor of 1.4 from the measured value, and mostly too low. None of those was a metal or a magnet, or held hydrogen."}, "notes": ["The crystal is taken as perfectly ordered, and any mixing of its elements on one kind of site, as in a solid solution, would usually lower the conductivity, and greatly if their masses differ widely.", "The conductivity is a mean over directions, for the perfect lattice as it is at 0 K, whether or not that survives to this temperature.", "The force constants were fitted to the forces in 38 randomly displaced supercells, with Born charges found by perturbation theory with PBEsol+U, on the crystal as relaxed in that, with a U of 3.9 eV on Mn.", "The forces are those of the antiferromagnetic state that was calculated, at 0 K. Heat that the spins carry is left out, and so is their scattering of phonons. That scattering would lower the lattice's part, above all where the spins are disordered. In our test at 300 K, MnF₂, MnO and MnTe, and NiO and Fe₂O₃ with a U, came out at 0.7 to 1.4 times their measured conductivities, but Cr₂O₃ at 3.4 times.", "The strongest bonds set the cubic forces' share, which says little of a loosely held atom.", "The carriers' medians are weighted by the heat that each mode carries, and that of the free path needn't be the product of the other two. These medians follow whichever modes still carry the heat, so more scattering can raise them.", "Branches are counted from the lowest at each wavevector.", "The phonons' mesh has 225 wavevectors, and a listed mode's share of the heat is that of all its equivalent wavevectors together. The modes nearest Γ also stand for the longer waves that the mesh misses, so their shares, and those of the lowest frequencies, depend on the mesh.", "Tunnelling between branches is in the conductivity, and is left out of the shares of the heat and of the medians.", "An element's sites are numbered in the order in which the structure lists them.", "The heat capacity and the diffusivity too are the vibrations' alone.", "Wavevectors q are in the reciprocal axes of the conventional cell.", "The remaining notes are on the crystal's structure and ground state.", "In our tests on oxides of divalent Mn or Ni, the gap in r²SCAN with a U was mostly too narrow, by up to 1.8 eV.", "r²SCAN+U can choose the wrong magnetic order, or give one to a crystal that really has none."], "caution": "Some of these results are doubtful; see the notes after them.", "structure": {"origin_choice": 2, "cell": {"a": 9.684, "c": 4.866}, "sites": [["Mn", "4e", 0, 0, 0], ["Zr", "2a", 0.25, 0.25, 0], ["Ge", "8l", 0.5165, 0.25, 0.5], ["O", "8m", 0.1264, 0.8736, 0.3361], ["O", "16n", 0.073, 0.1683, 0.2374]], "relaxed_in": "r²SCAN+U (U = 1.7 eV on Mn)", "starting_structure": "a calculated one from the Open Quantum Materials Database"}, "values": {"conductivity_W_per_m_K": 2.4, "conductivity_by_axis_W_per_m_K": {"a": 2.3, "b": 2.3, "c": 2.6}, "isotopically_pure_conductivity_W_per_m_K": 2.4, "conductivity_in_100_nm_grains_W_per_m_K": 2.0, "conductivity_by_axis_within_one_100_nm_grain_W_per_m_K": {"a": 1.9, "b": 1.9, "c": 2.3}, "frequency_below_which_heat_is_carried_in_100_nm_grains_cm-1": {"50%": 67, "90%": 309}, "percent_of_heat_by_the_lowest_three_branches_in_100_nm_grains": 58, "lattice_thermal_diffusivity_mm2_per_s": 0.76, "isochoric_heat_capacity_MJ_per_m3_K": 3.14, "heat_carriers": {"median_free_path_nm": 14, "median_speed_km_per_s": 3.2, "median_lifetime_ps": 3.6, "percent_of_heat_capacity_that_carries_half_the_heat": 0.39}, "frequency_below_which_heat_is_carried_cm-1": {"50%": 57, "90%": 267}, "percent_of_heat_by_frequency_cm-1": {"0 to 50": 39, "50 to 100": 32, "100 to 150": 9, "150 to 200": 5, "200 to 250": 4, "250 to 300": 3, "300 to 350": 2, "350 to 400": 1, "400 to 450": 1, "over 450": 4}, "percent_of_heat_by_branch": {"1": 25, "2": 15, "3": 28, "4": 1, "5": 1, "6": 1, "7 to 114": 30}, "modes_that_carry_the_most_heat": [{"branch": 3, "at": "q = (1/5, 0, 0)", "equivalent_wavevectors": 4, "frequency_cm-1": 45, "speed_km_per_s": 6.4, "lifetime_ps": 17, "percent_of_heat": 12.9}, {"branch": 1, "at": "q = (1/5, 0, 1/9)", "equivalent_wavevectors": 8, "frequency_cm-1": 36, "speed_km_per_s": 3.2, "lifetime_ps": 18, "percent_of_heat": 6.5}, {"branch": 1, "at": "q = (1/5, 1/5, 0)", "equivalent_wavevectors": 4, "frequency_cm-1": 32, "speed_km_per_s": 3.2, "lifetime_ps": 29, "percent_of_heat": 4.7}, {"branch": 3, "at": "q = (0, 0, 1/9)", "equivalent_wavevectors": 2, "frequency_cm-1": 51, "speed_km_per_s": 6.4, "lifetime_ps": 11, "percent_of_heat": 4.6}, {"branch": 3, "at": "q = (1/5, 0, 1/9)", "equivalent_wavevectors": 8, "frequency_cm-1": 67, "speed_km_per_s": 6.1, "lifetime_ps": 3.6, "percent_of_heat": 4.4}, {"branch": 1, "at": "q = (1/5, 1/5, 1/9)", "equivalent_wavevectors": 8, "frequency_cm-1": 42, "speed_km_per_s": 3.3, "lifetime_ps": 8.2, "percent_of_heat": 2.6}, {"branch": 1, "at": "q = (2/5, 1/5, 1/9)", "equivalent_wavevectors": 16, "frequency_cm-1": 58, "speed_km_per_s": 3.1, "lifetime_ps": 4.7, "percent_of_heat": 2.3}, {"branch": 3, "at": "q = (1/5, 1/5, 0)", "equivalent_wavevectors": 4, "frequency_cm-1": 64, "speed_km_per_s": 6.0, "lifetime_ps": 3.7, "percent_of_heat": 2.1}], "heat_capacity_weighted_anharmonic_linewidth_percent_of_frequency": 4.9, "cubic_forces_at_classical_thermal_displacements_percent_of_harmonic": 20, "four_phonon_percent_of_heat_carrying_phonons_scattering": 11, "tunnelling_percent_of_conductivity": 35}, "ground_state": {"method": "r²SCAN+U", "program": "dft", "energy_above_hull_meV_per_atom": 0, "magnetic_order": "antiferromagnetic"}, "notes_on_the_results": {"notes": ["The conductivity would be 9% higher without four-phonon scattering, and unchanged in the relaxation-time approximation.", "Our own correction for the longest sound waves, which phono3py's mesh samples poorly, gives 12% of the conductivity.", "The grains' walls are taken to scatter every phonon. The conductivity in grains includes 0.83 W/(m K) of tunnelling, which was calculated again with the walls' scattering added to the modes' widths. The values by axis within one grain include tunnelling.", "Tunnelling isn't calculated again for the mean values without four-phonon scattering and with one isotope of each element, but is held at 0.83 W/(m K).", "By the fitted force constants, the lowest optical mode at Γ is 86 cm⁻¹, moving the atoms mostly perpendicular to c, with 90% of its kinetic energy on Mn; and the lowest mode of the waves that double the cell, at X, is 56 cm⁻¹, with 47% of its kinetic energy on Ge, 26% on O (17% on O2), 15% on Mn and 13% on Zr. A mode can be low because its atoms are heavy, so these shares needn't show which atom is held most loosely.", "At 600 K its phonons are strongly damped. Heat then also shifts their frequencies, which is left out, and can change the value by a third or more.", "A separate calculation of its harmonic spectrum, by frozen waves, found no imaginary mode at its own wavevectors."]}, "run_times": {"this_property": ["Drawing of randomly displaced supercells: 3 s on 4 vCPUs (AMD EPYC).", "r²SCAN+U single point, 42 runs (spin-polarised): from 19 s (114 atoms, 4 k-points) to 97 s (190 atoms, 4 k-points) on 16 vCPUs (AMD EPYC), summing to 36 min.", "PBEsol+U single point (38 atoms, 24 k-points, spin-polarised): 33 s on 4 vCPUs (AMD EPYC).", "PBEsol+U single point (38 atoms, 80 k-points, spin-polarised): 24 s on 16 vCPUs (AMD EPYC).", "PBEsol+U relaxation (38 atoms, 24 k-points, spin-polarised, 5 steps): 20 s on 16 vCPUs (AMD EPYC).", "PBEsol+U single point with band energies, 2 runs (38 atoms, 80 k-points, spin-polarised): 32 s (bands at 25 k-points) and 42 s (bands at 50 k-points) on 16 vCPUs (AMD EPYC).", "PBEsol+U DFPT permittivity and Born charges with their ground state (38 atoms, 32 k-points, further k-points of its own for the field's response, spin-polarised): 3.4 min on 16 vCPUs (AMD EPYC).", "phono3py and FourPhonon, phonon Boltzmann transport with three-phonon scattering and randomly sampled four-phonon processes, after a fit of force constants to given forces (38 atoms, 225 three-phonon q-points): 7.5 min on 16 vCPUs (AMD EPYC).", "Together these used 13 vCPU-hours."]}}